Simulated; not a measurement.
{"formula": "Cs4RbK3F8", "space_group": "R-3m", "property": "effective masses", "method": {"name": "r²SCAN without spin–orbit coupling or phonons, as the bare bands' conductivity masses, averaged over each edge's carriers at 300 K", "program": "The DFT code and BoltzTraP2 26.3.1", "known_error": "We have no test on bands as narrow as its holes', whose masses depend strongly on the functional, and whose real carriers often hop as small polarons, while in our tests the electrons' masses of 12 semiconductors were 8% off HSE06's."}, "notes": ["A carrier's mass is the harmonic mean over directions.", "The distance to the next band is the least at one k-point, among the states within 0.1 eV of the edge.", "The calculated cell is nearly 4 copies of a smaller one. That folds the bands, so the next band can be the same one, brought from another wavevector.", "The remaining notes are on the crystal's structure and ground state.", "The gap of a halide in r²SCAN is typically 25 to 35% too narrow, by our tests."], "structure": {"cell": {"a": 8.053, "c": 19.868}, "sites": [["Cs", "3a", 0, 0, 0], ["Cs", "9e", 0.5, 0, 0], ["Rb", "3b", 0, 0, 0.5], ["K", "9d", 0.5, 0, 0.5], ["F", "6c", 0, 0, 0.2403], ["F", "18h", 0.1633, 0.8367, 0.0923]], "relaxed_in": "r²SCAN", "starting_structure": "a calculated one from the Alexandria database"}, "values": {"electron_mass_mₑ": 0.49, "electron_masses_by_direction_mₑ": {"in the ab plane": 0.46, "along c": 0.56}, "electron_density_of_states_mass_mₑ": 0.48, "effective_density_of_conduction_states_at_300_K_per_cm3": 8.3e+18, "distance_to_the_next_conduction_band_eV": 0.13, "hole_mass_mₑ": 5.1, "hole_masses_by_direction_mₑ": {"in the ab plane": 5.0, "along c": 5.2}, "hole_density_of_states_mass_mₑ": 9.1, "effective_density_of_valence_states_at_300_K_per_cm3": 6.9e+20, "distance_to_the_next_valence_band_eV": 0.01}, "ground_state": {"method": "r²SCAN", "program": "dft", "energy_above_hull_meV_per_atom": 21, "magnetic_order": "none"}, "run_times": {"this_property": ["r²SCAN single point with band energies, 2 runs (16 atoms, 3×3×3 k-mesh): 24 s (bands at 19 k-points) and 27 s (bands at 22 k-points) on 4 vCPUs (Intel Xeon).", "r²SCAN single point with band energies, 4 runs (16 atoms, 3×3×3 k-mesh): from 12 s (bands at 129 k-points) to 35 s (bands at 320 k-points) on 16 vCPUs (Intel Xeon), summing to 84 s.", "BoltzTraP2, band interpolation and Boltzmann transport (16 atoms, 21 bands, 400 irreducible k-points): 14 s on 4 vCPUs (AMD EPYC).", "Together these used 27 vCPU-minutes."]}}